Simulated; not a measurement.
{"formula": "Hf3NiIr2GaAl2", "space_group": "Amm2", "property": "Mössbauer parameters", "of": {"nucleus": "193Ir"}, "method": {"name": "r²SCAN", "program": "dft", "known_error": "These runs use's own PAW data, which differ from the ground state's."}, "notes": ["Spin–orbit coupling is left out, which can move the gradients at and beside Hf and Ir. In our tests it moved some heavy elements' by next to nothing, and Bi's in Bi₂Se₃ by over half."], "values": {"sites": {"Ir": {"isomer_shift_mm_per_s": 1.48, "quadrupole_splitting_mm_per_s": 6.91, "Vzz_1e21_V_per_m2": 44.4, "asymmetry": 0.22, "Vzz_axis": "along a"}}}, "structure": {"cell": {"a": 3.234, "b": 12.514, "c": 7.277}, "sites": [["Hf", "2a", 0, 0, 0], ["Hf", "4d", 0, 0.1952, 0.4051], ["Ni", "2a", 0, 0, 0.602], ["Ir", "4e", 0.5, 0.1689, 0.099], ["Ga", "2b", 0.5, 0, 0.3443], ["Al", "4e", 0.5, 0.1272, 0.7319]], "relaxed_in": "r²SCAN", "starting_structure": "a calculated one from the Open Quantum Materials Database"}, "ground_state": {"method": "r²SCAN", "program": "dft", "energy_above_hull_meV_per_atom": 10, "magnetic_order": "none"}, "notes_on_the_results": {"notes": ["The parameters are for atoms at rest. Velocities are for the γ ray of 73 keV. The splitting has the sign of eQVzz, for the ground level's tabulated quadrupole moment Q of +751 mb (Stone, IAEA, INDC(NDS)-0833, 2021).", "By Löwdin's projections in the DFT code, Ir's d orbitals hold 7.96 electrons, and dxy + dx²−y² − (dxz + dyz)/2 − dz² is +0.10, with z along the axis of Vzz. These counts move charge from anions to cations, so they compare only between sites with like neighbours, and to about 0.03 electron. A positive imbalance makes Vzz more positive, but uneven p orbitals, which aren't counted, often outweigh it.", "The isomer shift is against Ir metal, from the density at the nucleus by a straight line that is fitted to the measured shifts of 7 sites. So few sites make the known error itself unsure, and five of them are complex ions, which we calculated in salts of our own choice."]}, "run_times": {"this_property": ["r²SCAN single point with electric field gradients (9 atoms, 2,688 k-points): 28 s on 16 vCPUs (AMD EPYC).", "r²SCAN single point with electric field gradients on a coarser k-mesh as a check (9 atoms, 1,344 k-points): 2.3 min on 4 vCPUs (Intel Xeon).", "r²SCAN single point (9 atoms, 600 k-points): 63 s on 4 vCPUs (AMD EPYC).", "Together these used 21 vCPU-minutes."]}}